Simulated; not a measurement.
{"series": "Ru(cymene)(chd)* + O* → Ru(cyclo[C(C(CH3)2)CHCHC(CH3)CHCH])(chd)* + OH* (cymene is p-cymene, C10H14) (chd is 1,3-cyclohexadiene, C6H8) on Ru(0001)", "what_changes": "the layer that covers the face", "about": "These values are gathered from the members' own records, and the series may have further members that aren't given here. A pair of members is compared in the methods that have both. The methods disagree on it if two put it in opposite orders, each by more than any stated margin, and it's otherwise too close to tell if one is within that margin. Signs are counted likewise. A percentage is null where the mean size is within the margin. Agreement between methods doesn't show that they're right.", "quantities": [{"quantity": "the top above the reactants, in eV", "methods_and_checks": ["Plane-wave PAW DFT. rev-vdW-DF2 made the structures and vibrations, from starts that learned potentials proposed, and r²SCAN+rVV10, optB88-vdW and RPBE are single points on those structures. optB88-vdW is close kin to rev-vdW-DF2, so their agreement shows little. RPBE has no dispersion, so it binds large fragments too weakly, to the slab and to each other. A star marks what is adsorbed. Energies are electronic, with no zero-point energy unless they say so. PET-MAD ran with D3 dispersion. A covered cell keeps its whole layer, and no barrier to getting through that is counted. Against 15 barriers of small molecules on Ru, Rh, Ir and NiAl, derived from measurements (three are those of functionals that match molecular beams, one of them RPBE), the mean absolute error was 0.41 eV (46% of the mean size) in rev-vdW-DF2, 0.50 (55%) in r²SCAN+rVV10, 0.35 (39%) in optB88-vdW and 0.16 (18%) in RPBE. On average rev-vdW-DF2 put the 7 from the gas 0.56 eV (77%) too low, the 5 splittings on the surface 0.29 eV (31%) too low and the 3 recombinations 0.28 eV (22%) too high. In rev-vdW-DF2, 29 differences between them of over 0.2 eV (0.87 on average) were 58% off, and 86% had the right sign. So rev-vdW-DF2 missed our pass mark (0.2 eV and 25%, with differences under 50% off and 85% right in sign). RPBE met it. Trends between faces are barely tested. No measured case had a halogen, a precursor or a large ligand, or was on Mo or a silicide. That check is of clean faces. Among spectators only two values were checked, water's binding among O on Ru and CO's barrier to burning among O on Rh (with 0.44 of a layer, against the measured 0.5), and the mean absolute error was 0.18 eV (20% of the mean size) in rev-vdW-DF2, 0.33 (37%) in r²SCAN+rVV10, 0.18 (21%) in optB88-vdW and 0.27 (30%) in RPBE. These are too few for a pass."], "members": [{"member": "none", "rev-vdW-DF2": 1.41, "r²SCAN+rVV10": 1.54, "optB88-vdW": 1.49, "RPBE": 1.62}, {"member": "O*, 8 in the cell, or 5.0 a nm²", "rev-vdW-DF2": 1.65, "r²SCAN+rVV10": 1.69, "optB88-vdW": 1.88, "RPBE": 2.52}, {"member": "O*, 12 in the cell, or 7.5 a nm²", "note": "Its own record lists doubts.", "rev-vdW-DF2": 0.85, "r²SCAN+rVV10": 0.92, "optB88-vdW": 0.9, "RPBE": 1.06}], "agreement": {"margin": 0.05, "all methods but RPBE": {"on_each_member's_sign": {"agree": 3, "disagree": 0}, "on_each_pair's_order": {"agree": 3, "disagree": 0}}, "all methods": {"on_each_member's_sign": {"agree": 3, "disagree": 0}, "on_each_pair's_order": {"agree": 3, "disagree": 0}}, "r²SCAN+rVV10 against rev-vdW-DF2": {"on_each_member's_sign": {"agree": 3, "disagree": 0}, "on_each_pair's_order": {"agree": 3, "disagree": 0}, "mean_difference": 0.08, "mean_absolute_difference_as_percent_of_the_mean_size": 6.1, "mean_absolute_difference_in_changes_between_members_as_percent_of_their_mean_size": 11.3}, "optB88-vdW against rev-vdW-DF2": {"on_each_member's_sign": {"agree": 3, "disagree": 0}, "on_each_pair's_order": {"agree": 3, "disagree": 0}, "mean_difference": 0.12, "mean_absolute_difference_as_percent_of_the_mean_size": 9.2, "mean_absolute_difference_in_changes_between_members_as_percent_of_their_mean_size": 22.5}, "RPBE against rev-vdW-DF2": {"on_each_member's_sign": {"agree": 3, "disagree": 0}, "on_each_pair's_order": {"agree": 3, "disagree": 0}, "mean_difference": 0.43, "mean_absolute_difference_as_percent_of_the_mean_size": 33.0, "mean_absolute_difference_in_changes_between_members_as_percent_of_their_mean_size": 82.5}}}]}